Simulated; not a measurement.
{"material": "amorphous B₄₀Mo₃₁W₁₉Si₁₀", "nominal_atomic_percent": {"B": 40.0, "Mo": 31.0, "Si": 10.0, "W": 19.0}, "how_its_cells_were_made": "The learned potential PET-MAD-S 1.6 cooled 6 melts of about 100 atoms (starting temperature 4000 to 4500 K) at 110 to 120 K/ps, with its pressure corrected to DFT's, to 45% of their starting temperature, and then to 300 K in a few ps. VASP, in r²SCAN at one k-point, without spin, then relaxed each glass's atoms and volume at 0 K. So fast a quench leaves more disorder than a real glass has, and the composition may really crystallise or unmix.", "cell": "Number 1 of 6. One cell's values scatter about the glass's.", "atoms_in_the_cell": {"B": 40, "Mo": 31, "Si": 10, "W": 19}, "structure": {"method": "A learned potential's quench, relaxed in r²SCAN by VASP.", "cubic_cell_side_angstrom": 10.578, "positions_angstrom": {"B": [[6.51, 2.15, 10.02], [1.71, 8.11, 5.26], [2.13, 4.26, 7.46], [7.16, 5.38, 4.56], [2.47, 4.87, 5.84], [3.39, 8.63, 4.6], [2.03, 8.49, 0.01], [1.33, 8.78, 6.9], [4.47, 5.79, 7.89], [9.08, 9.39, 9.92], [4.13, 5.67, 6.22], [10.31, 6.31, 8.13], [10.04, 6.36, 9.86], [2.65, 1.99, 1.54], [7.72, 10.18, 9.2], [2.27, 4.35, 4.21], [3.43, 6.6, 2.16], [9.46, 2.6, 7.54], [9.46, 7.84, 0.1], [0.49, 1.04, 5.25], [8.78, 9.1, 6.23], [6.96, 1.59, 2.57], [3.4, 10.18, 3.55], [8.69, 5.81, 5.29], [6.1, 3.23, 6.77], [3.88, 7.22, 8.66], [10.2, 9.49, 7.15], [4.75, 4.27, 7.12], [10.3, 5.73, 4.58], [10.01, 6.4, 1.1], [10.2, 4.78, 8.96], [9.79, 10.41, 2.4], [10.19, 2.55, 5.66], [6.55, 7.68, 7.01], [0.39, 7.44, 4.16], [2.34, 7.2, 9.42], [7.72, 10.01, 5.08], [0.44, 1.51, 7.0], [2.06, 3.18, 0.24], [6.01, 1.42, 0.96]], "Mo": [[8.22, 0.81, 0.54], [6.0, 6.94, 9.08], [3.09, 4.2, 2.07], [2.41, 10.27, 5.73], [5.52, 5.64, 2.87], [0.35, 4.54, 0.48], [4.59, 1.56, 2.67], [6.72, 3.49, 1.2], [6.0, 4.13, 8.99], [8.23, 3.56, 5.65], [4.84, 8.31, 2.86], [9.6, 8.1, 2.38], [8.37, 7.74, 8.35], [0.95, 2.91, 8.7], [6.47, 5.61, 6.57], [2.17, 6.54, 7.27], [4.16, 7.76, 0.29], [7.88, 5.93, 0.29], [2.94, 9.2, 8.54], [9.05, 0.75, 6.29], [3.24, 6.4, 4.37], [10.3, 9.59, 4.5], [1.93, 8.52, 2.85], [5.28, 9.93, 4.83], [7.41, 9.89, 2.93], [9.95, 0.63, 8.9], [2.98, 10.42, 0.86], [8.73, 3.18, 9.77], [9.09, 1.41, 3.66], [7.17, 8.62, 0.3], [8.63, 5.3, 2.97]], "Si": [[6.69, 3.52, 3.6], [5.05, 5.22, 0.48], [9.11, 3.15, 1.73], [8.18, 5.16, 8.3], [4.5, 0.02, 7.2], [2.04, 6.43, 0.69], [5.38, 10.04, 1.28], [3.95, 1.48, 5.1], [2.27, 0.92, 9.38], [7.21, 7.36, 2.42]], "W": [[4.22, 2.52, 10.53], [7.52, 7.75, 4.95], [4.55, 3.86, 4.93], [1.01, 5.88, 2.8], [7.27, 1.77, 8.0], [10.48, 4.63, 6.64], [0.45, 1.71, 0.91], [1.53, 0.84, 3.19], [0.41, 8.31, 8.91], [10.14, 7.33, 6.2], [4.47, 7.93, 6.51], [1.9, 2.72, 5.81], [3.9, 2.39, 7.81], [0.15, 3.57, 3.69], [6.82, 9.77, 7.18], [6.57, 1.51, 5.13], [3.04, 4.88, 9.54], [5.51, 0.18, 9.54], [0.3, 9.71, 0.63]]}}, "density": {"method": "The volume that VASP's r²SCAN gave after the learned potential's quench.", "known_error": "Against 31 measured amorphous metals it was 3% high on average, and its root-mean-square error in a change was 9%.", "g_per_cm3": 10.1}, "resistivity": {"method": "Calculated by the Kubo–Greenwood formula, in r²SCAN without spin, by our plane-wave PAW DFT code, at 500 eV on a shifted 3×3×3 mesh. The formula's delta function is broadened to a half-width of 0.1 eV at 1/e of its height. The conductivity is averaged over the axes. The structure is VASP's relaxed one, with no thermal motion, so the temperature enters only by the Fermi function. Spin–orbit coupling, localisation beyond the cell, and a real sample's impurities, voids and surfaces are left out.", "known_error": "It narrowly missed our bar on 93 measured amorphous metals with under 40% of Mn, Fe and Co. It was about 10% low on average, and the root-mean-square error of the logarithm was 26% (32% among films), against 53% for one constant. By a split made afterwards, the 71 that are based on transition metals give 21% against 28%, with 83% of clearly different pairs in the right order, where our bar is 85%. All ten that measure over 300 µΩ cm came out at 0.4 to 0.7 of that. Only one of the 93 held nitrogen, and none was a boride or phosphide of an early transition metal.", "cautions": ["Some of these results are doubtful; see the notes after them."], "at_300_k_microohm_cm": 177.0, "at_other_broadenings_microohm_cm": {"0.05 eV": 191.0, "0.2 eV": 167.0, "0.4 eV": 159.0}, "notes_on_the_results": {"cautions": ["In this cell, the program found no broadening at which the conductivity is level at 300 K.", "Among the checked alloys that were calculated at 100 to 200 µΩ cm, one constant did as well as this method (22%), so a small difference from another such alloy may not be real."]}}, "density_of_states": {"method": "Our sums over the same levels, in r²SCAN without spin, by our plane-wave PAW DFT code, each broadened by exp(−x²/s²) with s = 0.15 eV, and counting both spins.", "known_error": "It wasn't checked against measurements. A measured Sommerfeld coefficient is larger than the bare one, by the electrons' coupling to vibrations and spins.", "at_the_fermi_level_per_ev_and_atom": 0.43}, "run_times": ["r²SCAN ground state and Kubo–Greenwood sums in our DFT code (100 atoms): 117 s on 16 vCPUs (AMD EPYC)."]}